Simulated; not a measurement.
{"material": "amorphous SiO₂/largely crystalline HfO₂ with an oxide layer of 75% Ge and 25% Dy", "family": "dipole layers between amorphous silica and largely crystalline hafnia", "design": {"dopant": "Dy", "codopant": "Ge", "share": 75}, "added_cations_1e14_per_cm2": {"Dy": 1.81, "Ge": 5.44}, "method": "Learned potentials made this structure. NEP89 quenched the two films, and PET-MAD relaxed them, and then, with every mass set to 25 u, melted the middle of the stack at 5000 K, held it at 3200 K for 4.5 ps, cooled it to 1400 K in 9 ps and then to 100 K, and relaxed it. r²SCAN in our DFT code at 500 eV (PAW, Γ point, dipole correction) then relaxed it for up to 12 steps, towards 0.12 eV/Å. Atoms tagged 0 stayed where the potentials put them, and those tagged 2 moved as one body. The undoped stacks' and crystalline oxides' values were calculated beforehand in our DFT code, with the same PAW files. A threshold shift is the vacuum step of a blank, which is the same stack with a layer of HfO₂, less this stack's. The learned potential is poor for open 4f shells, so it melted Y in place of Dy, and only the DFT relaxation tells the two apart. There Dy is trivalent, with its 4f electrons held in the core, so their levels are left out of the gap.", "check_against_measurements": "This method missed its check: for six elements, differences between mean shifts were 0.32 V off, where 0.25 was allowed and predicting no change gives 0.44. That supports a large change's direction, and not its size. The other quantities are unchecked. Measured with Dy alone, in other stacks: about −0.25 V from a 1 nm cap, of which an unknown share reached the interface (Van Elshocht et al., Journal of Vacuum Science and Technology B 27, 209, 2009). No measured shift was compared for Ge.", "limits": "There is no silicon channel, gate metal or fixed charge, and the layer was put at the interface by hand. The potentials have no explicit long-range electrostatics. PET-MAD's energies favour large dipoles more than r²SCAN's do, so it probably exaggerates differences between layers. The slab's free faces can set its gap. The melt's height is fixed by an assumed volume for each oxide, which the added thickness mostly repeats.", "note": "This is one small glass. Its step scatters from glass to glass by 0.6 to 1.2 V, depending on the layer, so only the mean of many is a prediction. A state's shares are as our DFT code divides it among the atoms, and another division would give other shares.", "caution": "Some of these results are doubtful; see the notes after them.", "zero_of_the_shifts": "The blank only adds HfO₂ to HfO₂, which should shift nothing, yet its vacuum step lies 0.26 ± 0.05 V from that of the stack with no layer, for an unknown cause. So the zero of these shifts is unsure by about that much, and those from the blank were mostly more negative than the measured ones. This layer's mean shift is negative from the blank and positive from the stack with no layer, so the calculation doesn't show which way it moves a threshold.", "threshold_shift_of_all_cells_V": {"mean": -0.14, "standard_error": 0.072, "cells": 127, "mean_from_the_stack_with_no_layer": 0.128}, "r2SCAN": {"vacuum_step_hafnia_less_silica_eV": -1.768, "slab_gap_eV": 4.159, "highest_filled_state_shares": {"O": 0.96, "Si": 0.02, "Hf": 0.01, "Ge": 0.0, "Dy": 0.01}, "lowest_empty_state_shares": {"O": 0.48, "Si": 0.0, "Hf": 0.4, "Ge": 0.12, "Dy": 0.0}, "threshold_shift_V": 0.268, "largest_force_left_eV_per_angstrom": 0.086, "dopants": {"Dy": {"effective_coordination_number": 5.32, "oxygen_bond_angstrom": 2.252, "share_of_its_oxygens_on_Si": 0.18, "share_of_its_oxygens_on_Hf": 0.73}, "Ge": {"effective_coordination_number": 3.97, "oxygen_bond_angstrom": 1.753, "share_of_its_oxygens_on_Si": 0.36, "share_of_its_oxygens_on_Hf": 0.5}}, "Si_O_Si_bridges": 42, "oxygens_on_one_Si": 12, "O_O_bonds": 0}, "structure_from_the_learned_potentials": {"cell_angstrom": [10.5, 10.5, 29.0], "elements": "O Si O O O O Si O O O Si O O O Si O O Si O Si O Si O O O Si O Si Si O Si Si O O O O Si O O O O O Si O O O O O Si Si Si Si O O O O O O O O Si O O Si Si Si O O Si O Si O O Hf O Hf Hf Hf Hf O Hf O Hf Hf O O Hf O Hf O Hf O Hf O O Hf O O O Hf O Hf O O O O O O O O O O Hf O O O O O O O O O O O Hf Hf Hf O Hf O O Hf O O O O Hf O Hf O Hf O O O O O O O O Ge Ge Ge O O O O O O Dy O Dy O Ge Ge O Ge O", "tags": "01010000100110100100010101110100001000111101111011010101101111101001001111221122122112121211222211111221222112212122211112221221111212111222212111111111111111111111111", "positions_angstrom": [[2.121, 7.28, 5.152], [6.582, 8.66, 9.877], [10.264, 1.556, 7.887], [5.444, 0.778, 11.131], [2.691, 8.242, 7.641], [8.355, 8.876, 6.707], [4.831, 10.38, 6.036], [0.05, 10.174, 5.926], [7.858, 4.53, 20.132], [6.27, 8.581, 8.274], [0.687, 0.964, 6.663], [3.442, 9.537, 12.13], [1.557, 2.697, 9.808], [10.127, 7.461, 5.523], [2.621, 8.404, 12.973], [0.096, 8.623, 7.939], [5.405, 4.219, 6.302], [4.652, 4.973, 9.933], [1.073, 3.748, 7.492], [0.381, 2.865, 8.646], [3.674, 9.359, 5.457], [9.616, 4.397, 10.941], [3.021, 3.514, 5.629], [7.26, 7.396, 10.638], [0.8, 4.905, 5.168], [8.157, 10.169, 11.856], [6.698, 6.182, 13.188], [4.94, 2.303, 11.405], [0.868, 6.426, 5.736], [4.997, 3.378, 10.196], [1.425, 3.586, 5.916], [3.498, 0.993, 8.258], [4.831, 1.484, 5.562], [4.603, 10.494, 7.628], [7.445, 9.276, 13.036], [6.742, 6.724, 6.545], [9.913, 8.779, 6.477], [4.023, 2.496, 7.86], [5.067, 8.841, 10.401], [0.394, 5.407, 11.009], [1.059, 1.109, 11.696], [8.171, 5.096, 11.172], [6.857, 8.356, 6.788], [3.066, 5.343, 10.175], [2.23, 7.063, 12.139], [9.691, 3.621, 9.498], [5.464, 5.669, 11.11], [1.055, 6.288, 7.354], [1.812, 6.2, 10.831], [6.944, 6.1, 11.57], [1.317, 7.613, 8.244], [2.51, 4.095, 13.886], [0.813, 2.128, 5.514], [7.444, 5.322, 16.016], [2.126, 0.716, 7.406], [3.31, 0.349, 9.73], [3.41, 1.941, 11.685], [6.137, 9.443, 5.792], [9.72, 3.358, 12.21], [1.451, 7.381, 9.793], [4.266, 10.149, 10.868], [1.936, 3.754, 12.354], [4.595, 6.508, 16.384], [5.452, 5.758, 6.915], [9.05, 2.231, 13.204], [3.242, 7.932, 6.124], [4.287, 6.706, 6.308], [7.558, 9.878, 10.373], [4.372, 2.923, 6.317], [5.309, 5.519, 8.522], [1.914, 2.431, 11.39], [5.844, 9.775, 18.108], [2.777, 2.119, 17.943], [6.079, 9.88, 16.1], [2.565, 3.4, 21.827], [4.316, 4.814, 22.313], [5.651, 5.591, 14.794], [4.65, 5.808, 18.413], [4.315, 10.062, 22.326], [6.07, 5.926, 22.032], [6.03, 8.558, 19.677], [9.564, 3.397, 21.831], [0.815, 4.812, 22.313], [2.495, 8.73, 19.76], [7.885, 0.5, 16.436], [2.565, 0.674, 22.03], [9.681, 8.53, 19.713], [4.314, 8.688, 23.798], [9.332, 2.99, 19.771], [7.812, 3.439, 23.785], [2.597, 3.447, 19.628], [2.721, 4.932, 18.21], [9.566, 2.146, 23.415], [2.565, 8.648, 21.843], [4.312, 3.442, 23.784], [0.816, 10.06, 22.326], [1.254, 4.636, 14.7], [2.052, 7.398, 17.11], [0.672, 1.994, 19.385], [8.039, 5.499, 18.019], [2.442, 10.178, 18.303], [7.817, 4.812, 22.316], [0.815, 6.246, 23.844], [7.835, 9.315, 20.166], [4.316, 1.003, 23.843], [6.063, 3.402, 21.829], [6.063, 8.65, 21.843], [0.802, 4.532, 19.954], [8.719, 3.49, 17.92], [0.816, 1.002, 23.844], [0.818, 3.441, 23.783], [5.57, 3.661, 15.363], [2.566, 7.393, 23.422], [4.35, 4.621, 20.141], [7.821, 6.246, 23.846], [9.565, 0.669, 22.035], [6.068, 0.675, 22.032], [9.992, 5.563, 16.953], [9.213, 6.91, 13.869], [9.319, 6.684, 19.057], [0.77, 9.797, 20.271], [9.567, 5.924, 22.028], [9.564, 8.646, 21.841], [4.316, 6.248, 23.842], [6.163, 3.077, 19.721], [7.814, 10.06, 22.328], [6.066, 2.15, 23.413], [1.387, 9.288, 13.568], [0.916, 5.996, 18.243], [4.286, 2.094, 20.039], [5.828, 1.893, 17.981], [2.566, 2.151, 23.412], [1.096, 7.36, 19.689], [2.564, 5.927, 22.028], [6.12, 4.425, 18.153], [3.079, 2.597, 14.443], [4.331, 0.758, 18.585], [7.816, 1.001, 23.848], [9.567, 7.393, 23.422], [0.816, 8.688, 23.798], [6.067, 7.395, 23.424], [4.34, 9.884, 20.191], [7.811, 8.686, 23.799], [3.375, 7.779, 14.272], [8.453, 3.069, 14.457], [6.525, 6.899, 18.667], [6.95, 8.241, 15.417], [5.576, 1.049, 15.09], [3.879, 5.01, 13.933], [3.353, 7.806, 16.027], [4.805, 2.437, 14.352], [9.474, 10.248, 16.491], [8.102, 1.26, 12.28], [5.572, 2.817, 12.803], [10.158, 1.234, 13.899], [4.116, 7.459, 19.431], [9.708, 9.672, 11.906], [7.773, 1.888, 20.029], [7.261, 2.715, 16.406], [4.14, 9.344, 16.254], [9.636, 5.085, 14.852], [9.56, 9.311, 15.036], [8.309, 8.298, 14.254], [0.396, 0.017, 12.864], [9.696, 9.297, 17.909], [1.331, 1.052, 18.052], [0.274, 0.955, 16.684]]}, "structure_after_r2SCAN": {"cell_angstrom": [10.5, 10.5, 29.0], "elements": "O Si O O O O Si O O O Si O O O Si O O Si O Si O Si O O O Si O Si Si O Si Si O O O O Si O O O O O Si O O O O O Si Si Si Si O O O O O O O O Si O O Si Si Si O O Si O Si O O Hf O Hf Hf Hf Hf O Hf O Hf Hf O O Hf O Hf O Hf O Hf O O Hf O O O Hf O Hf O O O O O O O O O O Hf O O O O O O O O O O O Hf Hf Hf O Hf O O Hf O O O O Hf O Hf O Hf O O O O O O O O Ge Ge Ge O O O O O O Dy O Dy O Ge Ge O Ge O", "tags": "01010000100110100100010101110100001000111101111011010101101111101001001111221122122112121211222211111221222112212122211112221221111212111222212111111111111111111111111", "positions_angstrom": [[2.121, 7.28, 5.152], [6.57, 8.749, 9.852], [10.264, 1.556, 7.887], [5.405, 0.836, 11.192], [2.691, 8.242, 7.641], [8.355, 8.876, 6.707], [4.831, 10.38, 6.036], [0.05, 10.174, 5.926], [7.836, 4.791, 19.918], [6.27, 8.581, 8.274], [0.687, 0.964, 6.663], [3.379, 9.583, 12.09], [1.533, 2.743, 9.815], [10.127, 7.461, 5.523], [2.524, 8.466, 12.905], [0.096, 8.623, 7.939], [5.405, 4.219, 6.302], [4.652, 5.01, 9.924], [1.073, 3.748, 7.492], [0.381, 2.865, 8.646], [3.674, 9.359, 5.457], [9.593, 4.472, 10.844], [3.021, 3.514, 5.629], [7.289, 7.516, 10.616], [0.8, 4.905, 5.168], [8.091, 10.359, 11.74], [6.697, 6.346, 13.106], [4.934, 2.384, 11.393], [0.868, 6.426, 5.736], [5.026, 3.427, 10.165], [1.425, 3.586, 5.916], [3.498, 0.993, 8.258], [4.831, 1.484, 5.562], [4.603, 10.494, 7.628], [7.379, 9.494, 12.94], [6.742, 6.724, 6.545], [9.913, 8.779, 6.477], [4.023, 2.496, 7.86], [5.066, 8.91, 10.404], [0.364, 5.478, 10.897], [1.082, 1.209, 11.745], [8.155, 5.18, 11.089], [6.857, 8.356, 6.788], [3.067, 5.37, 10.163], [2.178, 7.08, 12.133], [9.662, 3.653, 9.431], [5.472, 5.756, 11.064], [1.055, 6.288, 7.354], [1.807, 6.229, 10.804], [6.95, 6.202, 11.502], [1.317, 7.613, 8.244], [2.464, 4.303, 13.822], [0.813, 2.128, 5.514], [7.414, 5.557, 15.847], [2.126, 0.716, 7.406], [3.306, 0.408, 9.742], [3.399, 2.077, 11.685], [6.137, 9.443, 5.792], [9.732, 3.461, 12.121], [1.49, 7.44, 9.793], [4.249, 10.203, 10.876], [1.9, 3.9, 12.304], [4.546, 6.754, 16.273], [5.452, 5.758, 6.915], [8.989, 2.383, 13.102], [3.242, 7.932, 6.124], [4.287, 6.706, 6.308], [7.501, 10.023, 10.266], [4.372, 2.923, 6.317], [5.309, 5.519, 8.522], [1.898, 2.536, 11.399], [5.83, 10.029, 17.895], [2.756, 2.395, 17.705], [6.071, 10.098, 15.902], [2.532, 3.66, 21.6], [4.283, 5.074, 22.086], [5.596, 5.828, 14.687], [4.627, 6.063, 18.272], [4.282, 10.321, 22.1], [6.037, 6.186, 21.806], [6.002, 8.827, 19.464], [9.531, 3.656, 21.604], [0.782, 5.072, 22.086], [2.455, 8.969, 19.503], [7.863, 0.738, 16.194], [2.532, 0.934, 21.804], [9.653, 8.825, 19.501], [4.281, 8.948, 23.572], [9.313, 3.243, 19.558], [7.779, 3.699, 23.559], [2.557, 3.697, 19.399], [2.677, 5.204, 18.038], [9.533, 2.406, 23.188], [2.532, 8.908, 21.616], [4.279, 3.702, 23.557], [0.784, 10.32, 22.1], [1.211, 4.878, 14.611], [2.06, 7.746, 17.112], [0.654, 2.263, 19.142], [8.011, 5.769, 17.831], [2.41, 10.451, 18.068], [7.784, 5.072, 22.09], [0.782, 6.506, 23.617], [7.801, 9.591, 19.951], [4.283, 1.263, 23.616], [6.03, 3.662, 21.602], [6.03, 8.909, 21.616], [0.746, 4.783, 19.753], [8.701, 3.756, 17.717], [0.783, 1.262, 23.618], [0.785, 3.7, 23.557], [5.518, 3.912, 15.279], [2.533, 7.653, 23.196], [4.321, 4.863, 19.944], [7.788, 6.506, 23.62], [9.532, 0.929, 21.809], [6.035, 0.934, 21.806], [9.964, 5.844, 16.77], [9.182, 7.104, 13.671], [9.288, 6.977, 18.848], [0.755, 10.074, 20.038], [9.534, 6.184, 21.802], [9.531, 8.906, 21.615], [4.283, 6.507, 23.616], [6.14, 3.326, 19.514], [7.781, 10.32, 22.102], [6.033, 2.41, 23.187], [1.273, 9.34, 13.464], [0.853, 6.262, 18.111], [4.237, 2.354, 19.816], [5.841, 2.134, 17.821], [2.534, 2.41, 23.186], [1.037, 7.612, 19.57], [2.531, 6.186, 21.801], [6.087, 4.679, 17.968], [3.018, 2.827, 14.425], [4.305, 1.026, 18.361], [7.783, 1.261, 23.622], [9.534, 7.652, 23.196], [0.783, 8.947, 23.572], [6.034, 7.655, 23.197], [4.297, 10.154, 19.955], [7.778, 8.946, 23.573], [3.286, 7.897, 14.217], [8.4, 3.269, 14.317], [6.493, 7.158, 18.481], [6.905, 8.414, 15.27], [5.502, 1.3, 15.02], [3.841, 5.201, 13.816], [3.323, 8.064, 15.948], [4.738, 2.687, 14.29], [9.459, 10.512, 16.256], [8.035, 1.452, 12.147], [5.56, 2.978, 12.759], [10.032, 1.34, 13.826], [4.105, 7.711, 19.29], [9.637, 9.854, 11.773], [7.759, 2.149, 19.832], [7.235, 2.958, 16.251], [4.122, 9.597, 16.063], [9.585, 5.29, 14.698], [9.535, 9.458, 14.881], [8.26, 8.464, 14.102], [0.302, 0.114, 12.815], [9.684, 9.608, 17.706], [1.313, 1.322, 17.804], [0.258, 1.224, 16.432]]}, "notes_on_the_results": {"known_limit": "Where our DFT code holds a lanthanide's 4f shell in the core, it uses pslibrary's PAW files with an added f projector. That projector was set by agreement with VASP, so a repeat in VASP isn't wholly independent. "}, "run_times": ["melt and quench of 2 cells with the learned potential PET-MAD, 64 runs (167 atoms): 2,056 to 4,812 s each on 4 vCPUs (AMD EPYC, Intel Xeon).", "r²SCAN relaxation in our DFT code, 127 runs (167 atoms): 103 to 2,742 s each on 16 vCPUs (AMD EPYC, Intel Xeon).", "HSE06 single point in our DFT code, 4 runs (167 atoms): 572 to 2,752 s each on 16 vCPUs (AMD EPYC, Intel Xeon)."]}